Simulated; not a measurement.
{"formula": "Sr3MnSn2O9", "space_group": "P-3m1", "property": "Bader charges", "method": {"name": "r²SCAN+U (U = 1.7 eV on Mn), with Bader's analysis of the density", "program": "our DFT code", "known_error": "In our tests on over 100 crystals, our DFT code's and VASP's mean charges of an element differed by 0.01 e in the median, and by about 0.3 e at most, in perchlorates, where our DFT code's match a calculation with all the electrons."}, "notes": ["Sites are numbered by element in the order of the structure's list, and are given only where an element's atoms differ by 0.05 e or more.", "A Bader charge is not an oxidation state: in a salt it's usually smaller, and in an alloy it also counts how the atoms share the space.", "Our own script averages the atoms' charges, and gives any maximum of the density on a bond between two like atoms of a non-metal or metalloid to those atoms.", "The values leave out spin–orbit coupling.", "The remaining notes are on the crystal's structure and ground state.", "In our tests on oxides, the gap in r²SCAN with a U missed measured ones by 0.5 eV on average, and was about as often too wide as too narrow.", "r²SCAN+U can choose the wrong magnetic order, or give one to a crystal that really has none."], "values": {"mean_charges_e": {"Sr": 1.63, "Mn": 2.06, "Sn": 2.62, "O": -1.36}, "charges_of_unlike_sites_e": {"O1": -1.41, "O2": -1.33}, "mean_basin_volumes_Å3": {"Sr": 16.0, "Mn": 6.6, "Sn": 9.1, "O": 12.8}}, "structure": {"cell": {"a": 5.617, "c": 6.883}, "sites": [["Sr", "1a", 0, 0, 0], ["Sr", "2d", "1/3", "2/3", 0.3381], ["Mn", "1b", 0, 0, 0.5], ["Sn", "2d", "1/3", "2/3", 0.8263], ["O", "3e", 0.5, 0, 0], ["O", "6i", 0.1606, 0.8394, 0.6588]], "relaxed_in": "r²SCAN+U (U = 1.7 eV on Mn)", "starting_structure": "a calculated one from the Alexandria database"}, "ground_state": {"method": "r²SCAN+U", "program": "our DFT code", "energy_above_hull_meV_per_atom": 42, "magnetic_order": "antiferromagnetic"}, "run_times": {"this_property": ["Our DFT code, r²SCAN+U single point with Bader charges (30 atoms, 144 k-points, spin-polarised): 76 s on 16 vCPUs (AMD EPYC)."]}}